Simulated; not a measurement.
{"formula": "C9H8S3", "space_group": "P2_12_12_1", "property": "spin–orbit splittings at the band edges", "method": {"name": "r²SCAN with spin–orbit coupling", "program": "dft", "known_error": "In our tests on 11 semiconductors with no atom heavier than tellurium, r²SCAN's split-off energies were typically 5% under the measured ones (in Carrier and Wei, arXiv:cond-mat/0403409), while its gaps are usually too narrow, and its spin splittings have had only one test against measurement (Sakano et al., arXiv:1205.3005)."}, "notes": ["The bands, and so the gap, were made self-consistent with spin–orbit coupling, with no atom moved.", "Coordinates of k are in the reciprocal axes of the conventional cell.", "The remaining notes are on the crystal's structure and ground state.", "In a crystal of molecules, the gap in r²SCAN+rVV10 was typically 35 to 45% narrower than by G₀W₀ in our tests."], "structure": {"cell": {"a": 5.519, "b": 10.077, "c": 16.128}, "sites": [["C", "4a", 0.0674, 0.112, 0.4314], ["C", "4a", 0.0761, 0.8138, 0.6337], ["C", "4a", 0.0798, 0.25, 0.4283], ["C", "4a", 0.0798, 0.3439, 0.1935], ["C", "4a", 0.1038, 0.8217, 0.1099], ["C", "4a", 0.1267, 0.5452, 0.1048], ["C", "4a", 0.1299, 0.3958, 0.106], ["C", "4a", 0.1907, 0.382, 0.6438], ["C", "4a", 0.2012, 0.2446, 0.6458], ["H", "4a", -0.0032, 0.3562, 0.0624], ["H", "4a", 0.0385, 0.4327, 0.6722], ["H", "4a", 0.1147, 0.8437, 0.2945], ["H", "4a", 0.0561, 0.1886, 0.6746], ["H", "4a", 0.0969, 0.9294, 0.1114], ["H", "4a", 0.1697, 0.405, 0.2403], ["H", "4a", 0.2093, 0.0562, 0.4621], ["H", "4a", 0.2318, 0.3007, 0.4566], ["S", "4a", 0.0758, 0.6714, 0.5734], ["S", "4a", 0.1295, 0.4313, 0.8773], ["S", "4a", 0.1891, 0.1753, 0.2042]], "relaxed_in": "r²SCAN+rVV10", "starting_structure": "a measured one from the Crystallography Open Database"}, "values": {"r²SCAN_gap_without_the_coupling_eV": 2.54, "r²SCAN_gap_with_the_coupling_eV": 2.54, "valence_top_at": "near k = (0.17, 0, 0)", "conduction_bottom_at": "near k = (0.5, 0, 0.33)", "valence_spin_splitting_meV": 7, "conduction_spin_splitting_meV": 0}, "ground_state": {"method": "r²SCAN+rVV10", "program": "dft", "energy_above_hull_meV_per_atom": 149, "magnetic_order": "none"}, "notes_on_the_results": {"notes": ["Without the coupling, neither edge is a threefold level that lies clear of the other bands, so no split-off energy is given.", "Spins at the valence edge: the band's two branches lie 6.5 meV apart. The edge lies 0.190 Å⁻¹ from Γ, where time reversal makes them meet, and 19 meV higher than the band there. That is more than the splitting, so the edge has been moved by something else, and no linear coefficient describes it.", "Spins at the conduction edge: the band's two branches lie within 1 meV of each other. At the zone-boundary point k = (0.5, 0, 0.5) the level is fourfold, or nearly, so no one linear coefficient describes it."]}, "run_times": {"this_property": ["r²SCAN single point, 2 runs (80 atoms): 12 s (12 k-points) and 22 s (48 k-points) on 16 vCPUs (Intel Xeon).", "r²SCAN single point with band energies, 4 runs (80 atoms, 12 k-points): from 11 s (bands at 5 k-points) to 1.8 min (bands at 26 k-points) on 16 vCPUs (Intel Xeon), summing to 4.4 min.", "r²SCAN+SOC single point with band energies (80 atoms, 12 k-points, with a search for the band edges over many further k-points): 5.6 min on 16 vCPUs (Intel Xeon).", "Together these used 2.8 vCPU-hours."]}}